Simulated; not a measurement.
{"formula": "C10H18O4", "space_group": "P2_1/c", "property": "spin–orbit splittings at the band edges", "method": {"name": "r²SCAN with spin–orbit coupling", "program": "dft", "known_error": "In our tests on 11 semiconductors with no atom heavier than tellurium, r²SCAN's split-off energies were typically 5% under the measured ones (in Carrier and Wei, arXiv:cond-mat/0403409), while its gaps are usually too narrow, and its spin splittings have had only one test against measurement (Sakano et al., arXiv:1205.3005)."}, "notes": ["The bands, and so the gap, were made self-consistent with spin–orbit coupling, with no atom moved.", "The crystal has an inversion, which with time reversal keeps every level twofold, so no band's spins are split.", "Coordinates of k are in the reciprocal axes of the conventional cell.", "The remaining notes are on the crystal's structure and ground state.", "In a crystal of molecules, the gap in r²SCAN+rVV10 was typically 35 to 45% narrower than by G₀W₀ in our tests."], "values": {"r²SCAN_gap_without_the_coupling_eV": 5.69, "r²SCAN_gap_with_the_coupling_eV": 5.69, "valence_top_at": "near k = (0.5, 0.46, 0)", "conduction_bottom_at": "near k = (0.5, 0.33, 0)", "valence_spin_splitting_meV": 0, "valence_spin_splitting_coefficient_α_eV_Å": 0, "conduction_spin_splitting_meV": 0, "conduction_spin_splitting_coefficient_α_eV_Å": 0}, "structure": {"cell": {"a": 10.75, "b": 4.937, "c": 9.461, "beta": 95.96}, "sites": [["C", "4e", 0.0281, 0.0455, 0.4333], ["C", "4e", 0.1483, 0.6031, 0.9108], ["C", "4e", 0.2088, 0.5089, 0.7808], ["C", "4e", 0.3214, 0.683, 0.7584], ["C", "4e", 0.3953, 0.5938, 0.6414], ["H", "4e", 0.0406, 0.5156, 0.1597], ["H", "4e", 0.0468, 0.2641, 0.4398], ["H", "4e", 0.1298, 0.6784, 0.4029], ["H", "4e", 0.1413, 0.5148, 0.6858], ["H", "4e", 0.2156, 0.5743, 1.0047], ["H", "4e", 0.2381, 0.2024, 0.2952], ["H", "4e", 0.2947, 0.6056, 0.2368], ["H", "4e", 0.3872, 0.6889, 0.8546], ["H", "4e", 0.4565, 0.185, 0.95], ["O", "4e", 0.3684, 0.1039, 0.065], ["O", "4e", 0.4921, 0.749, 0.1275]], "relaxed_in": "r²SCAN+rVV10", "starting_structure": "a measured one from the Crystallography Open Database"}, "ground_state": {"method": "r²SCAN+rVV10", "program": "dft", "energy_above_hull_meV_per_atom": 78, "magnetic_order": "none"}, "notes_on_the_results": {"notes": ["Without the coupling, neither edge is a threefold level that lies clear of the other bands, so no split-off energy is given.", "The remaining notes are on the crystal's structure and ground state.", "Its volume ends 7% smaller than in the measured structure from which it began. The calculation leaves out thermal and zero-point expansion."]}, "run_times": {"this_property": ["r²SCAN single point, 2 runs (64 atoms): 6 s (24 k-points) and 16 s (80 k-points) on 16 vCPUs (Intel Xeon).", "r²SCAN single point with band energies, 3 runs (64 atoms, 24 k-points): from 14 s (bands at 25 k-points) to 25 s (bands at 72 k-points) on 16 vCPUs (Intel Xeon), summing to 60 s.", "r²SCAN+SOC single point with band energies (64 atoms, 24 k-points, with a search for the band edges over many further k-points): 30 s on 16 vCPUs (Intel Xeon).", "Together these used 30 vCPU-minutes."]}}